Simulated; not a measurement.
{"formula": "Ru2ZrSi", "space_group": "Cmcm", "property": "electric field gradients and quadrupole couplings", "method": {"name": "r²SCAN", "program": "dft", "known_error": "In our tests on 74 crystals, 83 quadrupole couplings of various elements lay typically 10% from the measured ones, and within 25% four times in five, though small ones can be far off."}, "notes": ["The gradients are for atoms at rest. Vzz is the tensor's principal value of largest size. A coupling is the size of eQVzz/h, for the isotope's tabulated quadrupole moment Q (Stone, IAEA, INDC(NDS)-0833, 2021)."], "caution": "Some of these results are doubtful; see the notes after them.", "structure": {"cell": {"a": 3.181, "b": 10.338, "c": 7.353}, "sites": [["Ru", "8f", 0, 0.1386, 0.0411], ["Zr", "4c", 0, 0.4575, 0.25], ["Si", "4c", 0, 0.735, 0.25]], "relaxed_in": "r²SCAN", "starting_structure": "a calculated one from the Alexandria database"}, "values": {"sites": {"Ru": {"Vzz_1e21_V_per_m2": -8.66, "asymmetry": 0.78, "Vzz_axis": "at 59° to its shortest bond (to Si)", "isotope": "101Ru", "quadrupole_coupling_size_MHz": 96.4, "highest_NQR_line_MHz": 26.4}, "Zr": {"Vzz_1e21_V_per_m2": 2.36, "asymmetry": 0.81, "isotope": "91Zr", "quadrupole_coupling_size_MHz": 10.1, "highest_NQR_line_MHz": 2.74}, "Si": {"Vzz_1e21_V_per_m2": 2.02, "asymmetry": 0.59}}}, "ground_state": {"method": "r²SCAN", "program": "dft", "energy_above_hull_meV_per_atom": 63, "magnetic_order": "none"}, "notes_on_the_results": {"notes": ["By Löwdin's projections, Ru's d orbitals hold 7.43 electrons, and dxy + dx²−y² − (dxz + dyz)/2 − dz² is −0.13, with z along the axis of Vzz. These counts move charge from anions to cations, so they compare only between sites with like neighbours, and to about 0.03 electron. A positive imbalance makes Vzz more positive, but uneven p orbitals, which aren't counted, often outweigh it.", "At Zr and Si, a coarser mesh of k-points may change the gradient by up to a quarter, or by 0.04 × 10²¹ V/m² where it is small.", "Where the asymmetry is near 1, Vzz's sign and axis say little.", "The remaining notes are on the crystal's structure and ground state.", "The crystal lies 63 meV per atom above another structure of this formula, one from the Materials Project in space group Fm-3m."]}, "run_times": {"this_property": ["r²SCAN single point with electric field gradients, 2 runs (8 atoms): 6 s (1,600 k-points) and 12 s (3,456 k-points) on 16 vCPUs (AMD EPYC).", "r²SCAN single point (8 atoms, 800 k-points): 54 s on 4 vCPUs (Intel Xeon).", "Together these used 8.4 vCPU-minutes."]}}